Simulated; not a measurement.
{"formula": "Ba2Au3Sn5", "space_group": "C2/c", "property": "plasma frequency and Fermi velocity", "method": {"name": "r²SCAN", "program": "The DFT code and BoltzTraP2 26.3.1", "known_error": "In our tests on 28 metals, its plasma frequencies missed the measured ones by 13% in the median and were mostly too high, most of all in the magnets Fe and FeSn, at 1.7 and 2.6 times the measured."}, "notes": ["The sums over the Fermi surface are at 300 K, without spin–orbit coupling. The plasma frequency is Drude's, unscreened. All electrons are taken to have one mean free path λ, which isn't calculated. Correlations that make electrons heavier are left out."], "caution": "Some of these results are doubtful; see the notes after them.", "values": {"plasma_frequency_eV": 3.17, "rms_fermi_velocity_1e5_m_per_s": 6.1, "resistivity_times_mean_free_path_1e-16_ohm_m2": 32.9, "lowest_plasma_frequency_eV": 2.81, "highest_plasma_frequency_eV": 3.38, "resistivity_times_mean_free_path_along_best_axis_1e-16_ohm_m2": 28.2, "resistivity_times_mean_free_path_along_worst_axis_1e-16_ohm_m2": 44.9}, "structure": {"cell": {"a": 13.248, "b": 13.773, "c": 6.978, "beta": 120.71}, "sites": [["Ba", "8f", 0.2493, 0.1263, 0.2566], ["Au", "4e", 0, 0.0169, 0.25], ["Au", "8f", 0.1271, 0.3748, 0.1374], ["Sn", "4e", 0, 0.2453, 0.25], ["Sn", "4e", 0, 0.5033, 0.25], ["Sn", "4e", 0, 0.7384, 0.25], ["Sn", "8f", 0.1336, 0.1134, 0.6563]], "relaxed_in": "r²SCAN", "starting_structure": "a calculated one from the Alexandria database"}, "ground_state": {"method": "r²SCAN", "program": "dft", "energy_above_hull_meV_per_atom": 0, "magnetic_order": "none"}, "notes_on_the_results": {"notes": ["The plasma frequency is 3.38 eV at 10° from c, 3.29 along b and 2.81 at 10° from the normal to the bc plane, with a root mean square of 3.17. On their own k-mesh, these sums have 0.28 states per eV and atom at the Fermi level.", "The resistivity times λ is 28.2 × 10⁻¹⁶ Ω m² at 7° from c, 29.8 along b and 44.9 at 7° from the normal to the bc plane, with a harmonic mean of 32.9.", "A check of the slopes at some points suggests that the interpolation makes the plasma frequency about 3% too low."]}, "run_times": {"this_property": ["r²SCAN single point with band energies, 37 runs (20 atoms, 90 k-points): from 20 s (bands at 46 k-points) to 3.1 min (bands at 875 k-points) on 16 vCPUs, summing to 63 min.", "BoltzTraP2, band interpolation and Boltzmann transport, 5 runs (20 atoms): from 6 s (6 bands, 46 irreducible k-points) to 31 s (7 bands, 2,220 irreducible k-points) on 4 vCPUs (AMD EPYC), summing to 58 s.", "BoltzTraP2, band interpolation and Boltzmann transport, 2 runs (20 atoms, 7 bands): 1.9 min (7,000 irreducible k-points) and 12 min (14,414 irreducible k-points) on 32 vCPUs (Intel Xeon).", "Together these used 24 vCPU-hours."]}}